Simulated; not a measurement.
{"formula": "CuRhSe2", "space_group": "R-3m", "property": "orbital make-up of the electronic states", "method": {"name": "r²SCAN, with Löwdin's projections of the states", "program": "our DFT code", "known_error": "In our tests on 61 crystals, our DFT code and VASP agreed within 0.05 eV on a centre and 1 point on a share nine times in ten, but another choice of orbitals often changes a share by 10 to 60% of itself, and typically moves a centre by 0.1 eV, or by 0.3 for an early metal's d and 0.7 for a metal's p."}, "notes": ["Our DFT code projects the states on free atoms' orbitals, made orthogonal by Löwdin's method, and our own script averages over energy, so counts and shares are approximate.", "A shell's centre is the mean energy of the middle 80% of its filled states, over all its element's atoms, and its marks are the means around their 10% and 90% points. Its count includes its share of the bonds, so a formally empty shell has one too.", "Energies are from the valence-band top, and states are counted down to −12 eV, or −17 for Se 4p. A shell may have gaps between its marks, so its centre is a mean and needn't be a level. Weight in a distant band can pull a mark far out, and the centre too.", "The shares of the highest filled and the lowest empty state are means over any states that are degenerate with them. Those within 0.3 eV can differ, since a flatter band nearby can outweigh that state.", "The rest of the states lies in shells that aren't named, such as most elements' outer s, or in no orbital, as between the atoms. Most metals' empty p shells aren't projected on, so their neighbours' counts and shares take in part of that weight.", "These states are calculated without spin–orbit coupling, which would split Se 4p.", "The remaining notes are on the crystal's structure and ground state.", "r²SCAN puts Cu's and Ag's filled d levels too high, so such a compound's gap is typically 0.6 to 1.1 eV too narrow, and can close."], "values": {"filled_shells": {"Cu 3d": {"electrons_per_atom": 9.7, "centre_eV": -2.01, "lower_mark_eV": -3.1, "upper_mark_eV": -1.4}, "Rh 4d": {"electrons_per_atom": 8.0, "centre_eV": -2.55, "lower_mark_eV": -5.0, "upper_mark_eV": -0.9}, "Se 4p": {"electrons_per_atom": 4.5, "centre_eV": -3.67, "lower_mark_eV": -5.8, "upper_mark_eV": -0.8}}, "shares_within_0.3_eV_of_the_valence_band_top_percent": {"Se 4p": 67, "Rh 4d": 19, "Cu 3d": 12, "the rest": 2}, "shares_within_0.3_eV_of_the_conduction_band_bottom_percent": {"Rh 4d": 46, "Se 4p": 21, "Cu 3d": 3, "the rest": 30}, "shares_of_the_highest_filled_state_percent": {"Se 4p": 75, "Cu 3d": 15, "Rh 4d": 9, "the rest": 1}, "shares_of_the_lowest_empty_state_percent": {"Rh 4d": 49, "Se 4p": 14, "Cu 3d": 4, "the rest": 32}}, "structure": {"cell": {"a": 3.723, "c": 21.084}, "sites": [["Cu", "3a", 0, 0, 0], ["Rh", "3b", 0, 0, 0.5], ["Se", "6c", 0, 0, 0.107]], "relaxed_in": "r²SCAN", "starting_structure": "a calculated one from the Alexandria database"}, "ground_state": {"method": "r²SCAN", "program": "our DFT code", "energy_above_hull_meV_per_atom": 119, "magnetic_order": "none"}, "run_times": {"this_property": ["Our DFT code, r²SCAN single point with density of states (4 atoms, 9×9×9 k-mesh, 17×17×17 k-mesh for the density of states): 32 s on 4 vCPUs (Intel Xeon)."]}}